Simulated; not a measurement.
{"formula": "Hf3Zr2Rh2", "space_group": "C2/m", "property": "relaxed structure and formation energy", "method": {"name": "r²SCAN", "program": "dft", "known_error": "On alloys and other crystals with few anions or none in our tests, it missed measured formation enthalpies by 0.05 eV per atom and volumes by 1.5% on average. Its competing phases and elements may have used any of our builds. Put on one zero, their energies agreed within 0.13 meV per atom in nine of ten, but about one magnetic run in fifty ended in another state."}, "notes": ["A learned potential took the relaxation's first steps, and DFT finished it. No distortion of lower symmetry was looked for, except any that an order of spins or orbitals brings, so the crystal may be unstable against one.", "The values with spin–orbit coupling rest on a further run, with no atom moved. All the others leave it out.", "The hull is built from a list of measured and predicted phases of these elements, in the same method. Most of those were relaxed by a learned potential and then loosely by DFT, which in a few left the potential's cell as it was.", "In our tests the cohesive energies of 22 transition metals missed by 0.4 eV per atom on average, and a compound carries its elements' errors in proportion.", "The states at the Fermi level are averaged over about 0.1 eV.", "A label such as Hf1 counts that element's sites, in the structure's order.", "The formation energy is relative to hcp Hf, ω-Zr (lower in r²SCAN than its usual form) and fcc Rh.", "Our list of phases has no other structure of this formula, so none was compared."], "structure": {"cell": {"a": 11.449, "b": 3.317, "c": 8.263, "beta": 114.64}, "sites": [["Hf", "2a", 0, 0, 0], ["Hf", "4i", 0.1144, 0, 0.4448], ["Zr", "4i", 0.3493, 0, 0.187], ["Rh", "4i", 0.3322, 0, 0.7653]], "relaxed_in": "r²SCAN", "before_relaxation": {"source": "a calculated one from the Alexandria database", "space_group": "C2/m", "cell": {"a": 11.519, "b": 3.322, "c": 8.283, "beta": 115.08}, "sites": [["Hf", "2a", 0, 0, 0], ["Hf", "4i", 0.1142, 0, 0.4484], ["Zr", "4i", 0.3499, 0, 0.1843], ["Rh", "4i", 0.3332, 0, 0.7634]]}}, "values": {"formation_energy_eV_per_atom": -0.51, "energy_above_hull_meV_per_atom": 43, "cohesive_energy_eV_per_atom": 6.42, "band_gap_eV": 0.0, "states_at_fermi_level_per_eV_per_atom": 0.96, "unenhanced_sommerfeld_coefficient_mJ_per_K2_per_mol_of_atoms": 2.26, "density_g_per_cm3": 10.76, "volume_Å3_per_atom": 20.37, "magnetic_order": "none", "formation_energy_with_spin_orbit_eV_per_atom": -0.515, "band_gap_with_spin_orbit_eV": 0.0, "states_at_fermi_level_with_spin_orbit_per_eV_per_atom": 0.96, "dimensions_of_bonding": 3, "is_polar": false, "nearest_neighbours_Å": {"Hf–Rh": 2.65, "Zr–Rh": 2.81}, "neighbours": {"Hf1": "4 Rh at 2.66 Å, 6 Zr (4 at 3.22 and 2 at 3.64 Å) and 4 Hf (2 at 3.32 and 2 at 3.35 Å)", "Hf2": "3 Rh (2 at 2.65 and 1 at 2.78 Å), 6 Hf at 3.11 to 3.35 Å and 4 Zr at 3.33 Å", "Zr": "4 Rh (2 at 2.81, 1 at 3.41 and 1 at 3.50 Å, the nearest two 72° apart), 7 Hf (2 at 3.22, 4 at 3.33 and 1 at 3.64 Å) and 4 Zr (2 at 3.32 and 2 at 3.41 Å)", "Rh": "5 Hf (2 at 2.65, 2 at 2.66 and 1 at 2.78 Å), 4 Zr (2 at 2.81, 1 at 3.41 and 1 at 3.50 Å) and 2 Rh at 3.32 Å"}, "lowest_mixture_of_other_formulas": [{"formula": "HfRh", "space_group": "Cmcm", "share_of_atoms": 0.571, "formation_energy_eV_per_atom": -0.946, "structure_is_by_analogy": true}, {"formula": "HfZr2", "space_group": "P6/mmm", "share_of_atoms": 0.429, "formation_energy_eV_per_atom": -0.03, "structure_is_from": "OQMD"}], "energy_above_that_mixture_meV_per_atom": 43}, "notes_on_the_results": {"notes": ["No lower state came from starting with parallel or opposed spins."]}, "run_times": {"relaxation_and_ground_state": ["The learned potential PET-MAD, first guess at the structure, which DFT may not use (7 atoms): 15 s on 4 vCPUs (AMD EPYC).", "r²SCAN single point, 16 runs (7 atoms): from 15 s (270 k-points, light settings) to 57 s (270 k-points, spin-polarised, light settings) on 4 vCPUs (AMD EPYC), summing to 10 min.", "r²SCAN single point, 5 runs: from 16 s (7 atoms, 735 k-points) to 42 s (14 atoms, 144 k-points, spin-polarised, light settings) on 16 vCPUs (AMD EPYC), summing to 2.5 min.", "r²SCAN relaxation (7 atoms, 288 k-points, 8 steps): 24 s on 16 vCPUs (AMD EPYC).", "r²SCAN single point with band energies (7 atoms, 288 k-points, bands at 424 k-points): 20 s on 16 vCPUs (AMD EPYC).", "r²SCAN single point with density of states (7 atoms, 144 k-points, 1,152-point k-mesh for the density of states): 10 s on 16 vCPUs (AMD EPYC).", "r²SCAN+SOC single point with density of states (7 atoms, 144 k-points, 1,152-point k-mesh for the density of states): 37 s on 16 vCPUs (AMD EPYC).", "Together these used 1.8 vCPU-hours."]}}